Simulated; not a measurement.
{"formula": "Li8PoO6", "space_group": "R-3", "property": "relaxed structure and formation energy", "method": {"name": "r²SCAN", "program": "our DFT code", "known_error": "On oxides and halides in our tests, it missed measured formation enthalpies by 0.07 eV per atom and volumes by 1% on average."}, "notes": ["A learned potential took the relaxation's first steps, and DFT finished it. No distortion of lower symmetry was looked for, except any that an order of spins or orbitals brings, so the crystal may be unstable against one.", "The values with spin–orbit coupling rest on a further run, with no atom moved. All the others leave it out. In our tests on six compounds, our DFT code and VASP differed by 0.01 eV per atom on average in the coupling's effect on the formation energy.", "The hull is built from a list of measured and predicted phases of these elements, in the same method. Most of those were relaxed by a learned potential and then loosely by DFT, which in a few left the potential's cell as it was.", "Without spin–orbit coupling, which lowers free atoms of Tl, Pb, Bi and Po, the cohesive energy is too high.", "The density takes Po's mass number as 209.", "A label such as Li1 counts that element's sites, in the structure's order.", "The formation energy is relative to bcc Li, simple cubic Po and O₂ molecules.", "Our list of phases has no other structure of this formula, so none was compared.", "Nearly all the compounds of Po from which the hull is built are copies of like elements' compounds, so a missing competing phase is likelier than usual.", "Polonium has no stable isotope, so this crystal is radioactive.", "Without spin–orbit coupling, the gap in r²SCAN of a compound of Pb, Bi or Po can be far wider than the real one, as it is in PbTe and Bi₂Te₃.", "With spin–orbit coupling a gap in r²SCAN is usually too narrow, so it needn't be nearer the real one than the gap without."], "structure": {"cell": {"a": 5.584, "c": 16.013}, "sites": [["Li", "6c", 0, 0, 0.3563], ["Li", "18f", 0.018, 0.311, 0.2103], ["Po", "3a", 0, 0, 0], ["O", "18f", 0.0042, 0.3546, 0.7528]], "relaxed_in": "r²SCAN", "before_relaxation": {"source": "a guess, made by putting other elements into another crystal's structure, with its cell estimated from like compounds, by learned potentials and a fit to DFT's volumes", "space_group": "R-3", "cell": {"a": 5.589, "c": 16.139}, "sites": [["Li", "6c", 0, 0, 0.362], ["Li", "18f", 0.0173, 0.3071, 0.21], ["Po", "3a", 0, 0, 0], ["O", "18f", 0.0029, 0.3571, 0.7536]]}}, "values": {"formation_energy_eV_per_atom": -1.828, "energy_above_hull_meV_per_atom": 17, "cohesive_energy_eV_per_atom": 3.95, "band_gap_eV": 3.63, "gap_is_direct": false, "least_direct_gap_eV": 3.78, "density_g_per_cm3": 4.15, "volume_Å3_per_atom": 9.61, "magnetic_order": "none", "formation_energy_with_spin_orbit_eV_per_atom": -1.782, "band_gap_with_spin_orbit_eV": 2.9, "least_direct_gap_with_spin_orbit_eV": 3.04, "dimensions_of_bonding": 3, "is_polar": false, "nearest_neighbours_Å": {"Li–O": 1.88, "Po–O": 2.26}, "neighbours": {"Li1": "6 O (3 at 2.09 and 3 at 2.63 Å) and 3 Li at 2.47 Å [LiO₆ octahedron, uneven bonds, angles 81 to 99°]", "Li2": "4 O at 1.88 to 2.02 Å [LiO₄ tetrahedron, angles 101 to 123°]", "Po": "6 O at 2.26 Å [PoO₆ octahedron, angles 87 to 93°]", "O": "6 Li (5 at 1.88 to 2.09 and 1 at 2.63 Å) and 1 Po at 2.26 Å"}, "shortest_distances_of_other_pairs_Å": {"Li–Li": 2.34, "Li–Po": 2.83}, "lowest_mixture_of_other_formulas": [{"formula": "Li2O", "space_group": "Fm-3m", "share_of_atoms": 0.6, "formation_energy_eV_per_atom": -1.982, "structure_is_from": "the Materials Project"}, {"formula": "Li2PoO3", "space_group": "Cmce", "share_of_atoms": 0.4, "formation_energy_eV_per_atom": -1.641, "structure_is_by_analogy": true}], "energy_above_that_mixture_meV_per_atom": 17}, "notes_on_the_results": {"notes": ["Through its 6 O, Li1 shares edges with 9 Li and 3 Po, and corners with 12 Li (Li–O–Li 120 to 164°). Through its 4 O, Li2 shares edges with 5 Li and 1 Po, and corners with 10 Li (Li–O–Li 98 to 164°) and 2 Po. Through its 6 O, Po shares edges with 12 Li, and corners with 12 Li.", "The relaxed crystal is itself among the listed phases, one built by analogy with a form of Li₈CeO₆.", "No moments survive from a start with parallel spins.", "The band gap is indirect, from the zone-boundary point k = (0, 0.5, 1) to the zone-boundary point k = (0.5, 0, 0.5). The least direct gap lies at the zone-boundary point k = (0.5, 0, 0.5). Here k is in the reciprocal axes of the conventional cell."]}, "run_times": {"relaxation_and_ground_state": ["The learned potential PET-MAD, first guess at the structure, which DFT may not use (15 atoms): 7 s on 4 vCPUs (AMD EPYC).", "Our DFT code, r²SCAN single point, 3 runs (15 atoms): from 4 s (50 k-points) to 17 s (4×4×4 k-mesh, spin-polarised) on 4 vCPUs (Intel Xeon), summing to 33 s.", "Our DFT code, r²SCAN relaxation (15 atoms, 4×4×4 k-mesh, 9 steps): 35 s on 4 vCPUs (Intel Xeon).", "Our DFT code, r²SCAN single point with band energies, 2 runs (15 atoms, 4×4×4 k-mesh): 6 s (bands at 38 k-points) and 14 s (bands at 89 k-points) on 4 vCPUs (Intel Xeon).", "Our DFT code, r²SCAN+SOC single point with band energies, 2 runs (15 atoms, 50 k-points): 9 s (bands at 10 k-points) and 79 s (with a search for the band edges over many further k-points) on 16 vCPUs (Intel Xeon).", "Together these used 30 vCPU-minutes."]}}